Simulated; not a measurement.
{"formula": "B2S2O9", "space_group": "C2", "property": "quasiparticle band gap", "method": {"name": "G₀W₀ from r²SCAN, without phonons or spin–orbit coupling", "program": "dft", "known_error": "In our tests on 11 crystals to which it gave over 7 eV, G₀W₀ from r²SCAN missed the measured band gap by 0.45 eV on average and by up to 0.9, and was too wide in all five oxides and too narrow in three of four fluorides."}, "notes": ["Excitons absorb light below this gap: by some tens of meV in a covalent semiconductor, by up to several tenths of an eV in an oxide, and by 1 to 4 eV where molecular ions or separate groups, such as NO₂⁻ or VO₄³⁻, hold them.", "The DFT code gives the quasiparticle levels, and our own scripts extrapolate them in plane waves and k-points and interpolate them onto a denser mesh of k-points.", "Coordinates of k are in the reciprocal axes of the conventional cell."], "structure": {"cell": {"a": 7.769, "b": 4.151, "c": 8.459, "beta": 95.16}, "sites": [["B", "4c", 0.0019, 0, 0.8536], ["S", "4c", 0.1679, 0.4986, 0.7291], ["O", "2a", 0, 0.8552, 0], ["O", "4c", 0.0361, 0.7659, 0.7253], ["O", "4c", 0.1321, 0.2671, 0.8615], ["O", "4c", 0.166, 0.1614, 0.208], ["O", "4c", 0.1685, 0.3501, 0.5798]], "relaxed_in": "r²SCAN+rVV10", "starting_structure": "a calculated one from the Materials Project"}, "values": {"band_gap_eV": 10.99, "gap_type": "indirect", "valence_top_at": "near k = (1, 0.31, 0)", "conduction_bottom_at": "Γ", "least_direct_gap_eV": 11.22, "least_direct_gap_at": "Γ", "numerical_error_eV": 0.07, "quasiparticle_weight_at_valence_top": 0.82, "quasiparticle_weight_at_conduction_bottom": 0.86, "gap_between_the_same_states_in_r²SCAN_eV": 7.76, "gap_between_the_same_states_with_bare_exchange_eV": 18.6}, "ground_state": {"method": "r²SCAN+rVV10", "program": "dft", "energy_above_hull_meV_per_atom": 0, "band_gap_eV": 7.7, "magnetic_order": "none"}, "notes_on_the_results": {"notes": ["G₀W₀ starts from r²SCAN without rVV10, whose gap on this structure is 7.76 eV.", "On 50 k-points, with the screening and the empty bands cut off at 100 eV, G₀W₀'s gap is an unconverged 10.62 eV. Extrapolating the mesh, from 24 and 50 points, changes that by +0.01 eV. Extrapolating the basis, by runs with harder PAW files and cutoffs of up to 260 eV on a coarser mesh, and by a remainder that is fitted to higher cutoffs in small cells, changes it by +0.37 eV. An edge lies between the mesh's points, where the correction is interpolated. The numerical error is about ±0.07 eV, mostly from the basis.", "Leaving out phonons usually makes so wide a gap wider than the real one, but G₀W₀ itself can fall short here, and the two errors then partly cancel: against measured gaps with the phonons' narrowing removed, G₀W₀ from r²SCAN was 0.3 eV too narrow in MgO and 0.9 in LiF."]}, "run_times": {"this_property": ["G₀W₀@r²SCAN quasiparticle energies with their ground state, 5 runs (13 atoms): from 7 s (4 k-points, 344 bands, 100 eV screening cutoff) to 37 s (4 k-points, 1,329 bands, 260 eV screening cutoff) on 4 vCPUs (AMD EPYC), summing to 94 s.", "G₀W₀@r²SCAN quasiparticle energies with their ground state (13 atoms, 50 k-points, 344 bands, 100 eV screening cutoff): 17 s on 16 vCPUs (AMD EPYC).", "r²SCAN+rVV10 single point with band energies (13 atoms, 72 k-points, bands at 6 k-points): 8 s on 4 vCPUs (AMD EPYC).", "Together these used 11 vCPU-minutes."]}}